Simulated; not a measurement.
{"material": "P6₃/mmc Er(0001) on Pm-3m LaPd₃(111)", "family": "joints between two conductors", "design": {"substrate": "LaPd3", "film": "Er", "fit": 1}, "method": "One abrupt interface between two stoichiometric slabs in vacuum, at 0 K, with the film strained to the substrate. Indices are on the axes of each space group's standard setting. Each crystal was relaxed beforehand in r²SCAN+rVV10 in VASP. The learned potential PET-MAD ranked its faces and endings, and with D3 chose the arrangement, and but for magnetic metals and some other magnets set the film's thinning and inner displacements and each slab's far face, which DFT holds as they are. r²SCAN+rVV10 in our DFT code (PAW, 480 eV, dipole correction) relaxed up to 6 Å on each side of the interface, and the same atoms of each slab alone, for up to three pairs of endings. The values are those of the pair with the highest work of separation less the cost of its two cuts, which is the potential's less what the bare slabs gain in DFT.", "check_against_measurements": {"summary": "The works were compared with published values for 30 pairs. The 6 pairs of solid elements, whose values rest on estimated surface energies, were 0.27 J/m² off (root mean square), but the 24 of a metal on a carbide, nitride or boride, mostly measured as liquid drops and then raised by 28% (the median by which the solid metals' calculated surface energies exceed their liquids' measured surface tensions), were 1.3 J/m² too high on average, and their differences hardly beat predicting none (1.15 against 1.26 J/m²). The work functions of 41 faces, nearly all of elements, were 0.31 eV off, and 0.11 eV too low on average. Works between other compounds, and the distance, are unchecked. About a fifth of the library was added after this comparison: most of its magnets, ordered alloys and semimetals, every crystal of over 24 atoms, and those with Pr, Nd or a noble gas.", "properties": {"work of separation": {"bar": "missed, with an error in a change of 1.18 J/m², against a bar of 0.45 and 1.44 for predicting no change", "least_change_taken_as_resolved": "1.45 J/m²"}, "contact potential": {"bar": "missed, with an error in a change of 0.41 eV, against a bar of 0.30 and 0.82 for predicting no change", "least_change_taken_as_resolved": "0.45 eV"}}}, "known_limit": "Where our DFT code holds a lanthanide's 4f shell in the core, it uses pslibrary's PAW files with an added f projector. That projector was set by agreement with VASP, so a repeat in VASP isn't wholly independent.", "warnings": ["The 4f electrons of Er are held in the core, as for a trivalent atom, by pslibrary's PAW files with an added f projector that was set by agreement with VASP.", "Nothing tests how far the two crystals would react in time, or whether this interface could be grown. Other faces, endings or oxygen contents can give very different values."], "substrate": {"formula": "LaPd3", "space_group": "Pm-3m", "lattice_lengths_A": [4.184, 4.184, 4.184], "face": "(111)", "cells_in_the_ending": 1, "outer_planes_before_relaxing": "LaPd₃, LaPd₃ at 2.4 Å", "on_the_relaxed_bare_face": "each element's outermost atom lies at a depth of 0.0 Å for La and 0.3 Å for Pd", "bare_work_function_eV": 3.68}, "film": {"formula": "Er", "space_group": "P6_3/mmc", "lattice_lengths_A": [3.568, 3.568, 5.516], "face": "(0001)", "cells_in_the_ending": 1, "outer_planes_before_relaxing": "Er, Er at 2.8 Å", "note": "The lattice lengths are the unstrained crystal's, and the bare levels the strained film's.", "bare_work_function_eV": 3.56}, "fit": "3 cells of Er(0001) on 1 of LaPd₃(111), with [01-10] along [10-1], in 30.3 Å² and 35 atoms; the film is strained by −4.3% and −4.3% in the plane and +3.8% along its normal", "values": {"work_of_separation_J_per_m2": 3.13, "shortest_distance_across_A": 2.78, "contact_potential_eV": -0.12}, "standard_errors": {}, "definitions": {"work_of_separation_J_per_m2": "The energy to part the interface into two relaxed slabs, with the film still strained.", "shortest_distance_across_A": "The shortest distance between an atom of the substrate and one of the film.", "contact_potential_eV": "The film's work function less the substrate's, on the bare faces that join."}, "search": ["the learned potential PET-MAD, with D3's dispersion, relaxed 32 placings, and has a work of separation of 2.89 J/m² for this one", "LaPd₃ ends, before relaxing and in one cell of its face, in LaPd₃, LaPd₃ at 2.4 Å", "Er ends, before relaxing and in one cell of its face, in Er, Er at 2.8 Å", "the potential has no spin, and was given Y in place of Er"], "other_endings": [], "bonding": "shortest distance across 2.78 Å (Er–Pd, the film's atom first); contacts within 1.17 times their covalent radii and 0.7 Å of both atoms' shortest: Er–Pd 19.8 per nm² at 2.78–2.97 Å, Er–La 3.3 per nm² at 3.19 Å", "structure": {"cell_A": [[5.917, 0.0, 0.0], [-2.958, 5.124, 0.0], [0.0, 0.0, 38.4]], "symbols": "La Pd Pd Pd La Pd Pd Pd La Pd Pd Pd La Pd Pd Pd La Pd Pd Pd Er Er Er Er Er Er Er Er Er Er Er Er Er Er Er", "substrate_atoms": 20, "positions_from_the_learned_potential_A": [[-0.0, 3.43, 7.08], [4.42, 0.87, 7.31], [2.96, 3.4, 7.31], [1.5, 0.87, 7.31], [0.0, 0.0, 9.64], [1.45, 2.58, 9.62], [0.0, 5.09, 9.62], [-1.44, 2.59, 9.62], [2.96, 1.71, 12.04], [-1.48, 4.27, 12.04], [0.0, 1.71, 12.04], [1.48, 4.27, 12.04], [0.0, 3.44, 14.47], [4.44, 0.86, 14.43], [2.96, 3.39, 14.46], [1.47, 0.86, 14.43], [2.96, 5.1, 16.7], [1.45, 2.59, 17.01], [2.95, 0.27, 16.95], [-1.45, 2.58, 17.02], [2.95, 2.21, 31.32], [3.94, 0.5, 28.44], [2.95, 2.22, 25.45], [3.89, 0.5, 22.48], [2.94, 2.18, 19.4], [-0.0, 3.92, 31.32], [0.98, 2.21, 28.44], [-0.0, 3.93, 25.45], [0.99, 2.25, 22.5], [-0.0, 3.89, 19.33], [-0.0, 0.5, 31.32], [-1.98, 3.92, 28.44], [-0.0, 0.51, 25.45], [-1.96, 3.89, 22.44], [-0.02, 0.63, 19.81]], "relaxed_positions_A": [[-0.0, 3.43, 7.08], [4.42, 0.87, 7.31], [2.96, 3.4, 7.31], [1.5, 0.87, 7.31], [0.0, 0.0, 9.64], [1.45, 2.58, 9.62], [0.0, 5.09, 9.62], [-1.44, 2.59, 9.62], [2.96, 1.71, 12.04], [-1.48, 4.27, 12.04], [0.0, 1.71, 12.04], [1.48, 4.27, 12.04], [-0.0, 3.46, 14.45], [4.43, 0.89, 14.46], [2.96, 3.42, 14.48], [1.49, 0.89, 14.46], [2.96, 5.18, 16.71], [1.49, 2.63, 17.02], [2.95, 0.23, 16.99], [-1.5, 2.62, 17.02], [2.93, 2.12, 31.04], [3.92, 0.41, 28.16], [2.94, 2.13, 25.17], [3.87, 0.4, 22.4], [2.94, 2.04, 19.35], [-0.02, 3.83, 31.04], [0.96, 2.12, 28.16], [-0.02, 3.84, 25.17], [0.98, 2.16, 22.4], [-0.01, 3.75, 19.26], [-0.02, 0.41, 31.04], [-2.0, 3.83, 28.16], [-0.02, 0.42, 25.17], [-1.96, 3.79, 22.38], [-0.02, 0.44, 19.88]], "largest_force_eV_per_A": 0.036}, "run_times": ["structure search with the learned potential PET-MAD and D3 (35 atoms): 69 s on 16 vCPUs (Intel Xeon).", "r²SCAN+rVV10 relaxation of a slab in our DFT code, 3 runs (15 to 35 atoms): 48 to 232 s each on 16 vCPUs (Intel Xeon).", "r²SCAN+rVV10 single point of a slab in our DFT code, 3 runs (15 to 35 atoms): 19 to 161 s each on 16 vCPUs (Intel Xeon)."]}